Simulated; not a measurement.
{"formula": "La2CuCoO6", "space_group": "P2_1/c", "property": "band gap and magnetic moments under pressure", "method": {"name": "r²SCAN+U (U = 2.3 eV on Co), from cells of slightly less and more volume with the shape and atoms relaxed, at 0 K", "program": "dft", "known_error": "In our tests of r²SCAN on nine mostly stiff crystals without moments, the gap's dE/d ln V was on average 1.0 eV from the measured one and its dE/dP 7 meV per GPa, though a soft crystal's error per GPa can be many times that, and those tests say nothing of a magnet's slopes."}, "notes": ["The remaining notes are on the crystal's structure and ground state.", "r²SCAN binds monovalent Cu in oxides too weakly against divalent Cu and the metal, by about 0.1 eV for each Cu atom in our test against measurement. So it makes Cu₂O unstable against CuO and Cu, though the real one is stable.", "r²SCAN+U can choose the wrong magnetic order, or give one to a crystal that really has none."], "caution": "Some of these results are doubtful; see the notes after them.", "values": {"gap_slope_with_pressure_meV_per_GPa": null, "gap_slope_with_log_volume_eV": null, "least_direct_gap_slope_with_log_volume_eV": null, "log_moment_slope_with_log_volume": 0.22, "hydrostatic_bulk_modulus_GPa": 167}, "structure": {"cell": {"a": 5.526, "b": 5.42, "c": 9.544, "beta": 125.2}, "sites": [["La", "4e", 0.2535, 0.0196, 0.7501], ["Cu", "2a", 0, 0, 0], ["Co", "2d", 0.5, 0, 0.5], ["O", "4e", 0.1819, 0.0042, 0.249], ["O", "4e", 0.2653, 0.7253, 0.0347], ["O", "4e", 0.308, 0.2308, 0.0365]], "relaxed_in": "r²SCAN+U (U = 2.3 eV on Co)", "starting_structure": "a calculated one from the Alexandria database"}, "ground_state": {"method": "r²SCAN+U", "program": "dft", "energy_above_hull_meV_per_atom": 2, "band_gap_eV": 0.63, "magnetic_order": "ferrimagnetic"}, "notes_on_the_results": {"notes": ["With 2% less and more volume (steps of 0.02 in ln V), and the shape and atoms relaxed, in the same magnetic order, the pressure changes by +3.50 and −3.17 GPa, which is a bulk modulus of 167 GPa. Each 1% of volume changes a by 0.21%, b by 0.39% and c by 0.33%, and the angles too.", "The r²SCAN+U gap changes by −13 meV when squeezed and by −3 meV when stretched. Those make no single slope. The squeezed side alone gives a dE/d ln V of 0.65 eV and the stretched side −0.17, and neither counts as a result.", "The least direct gap changes by +11 meV when squeezed and by −19 meV when stretched. Those make no single slope. The squeezed side alone gives a dE/d ln V of −0.53 eV and the stretched side −0.95, and neither counts as a result.", "The integral of the spin density's size, which is 0.45 μB per atom, changes by −0.44% when squeezed and by +0.45% when stretched, so d ln m/d ln V is 0.22. The net moment doesn't change.", "Its elastic constants didn't settle whether the structure is mechanically stable, and these results are for it with its symmetry kept.", "The remaining notes are on the crystal's structure and ground state.", "The crystal has moments on Cu, which has no U, and in our tests on such compounds the gap in r²SCAN+U was typically a third of HSE06's."]}, "run_times": {"this_property": ["r²SCAN+U relaxation in a fixed cell, 9 runs (20 atoms, 180 k-points, spin-polarised): from 32 s (2 steps) to 84 s (4 steps) on 16 vCPUs (AMD EPYC), summing to 8.3 min.", "r²SCAN+U single point with band energies, 3 runs (20 atoms, 180 k-points, spin-polarised): from 21 s (bands at 47 k-points) to 32 s (bands at 68 k-points) on 16 vCPUs (AMD EPYC), summing to 81 s.", "Together these used 2.6 vCPU-hours."]}}